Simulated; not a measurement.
{"formula": "V2Ni3", "space_group": "Cmcm", "property": "electric field gradients and quadrupole couplings", "method": {"name": "r²SCAN", "program": "our DFT code", "known_error": "In our tests on 74 crystals, none a known magnet or with a U, 83 quadrupole couplings lay typically 10% from the measured ones, but small ones can be far off, and in four salts with nearly degenerate d orbitals Fe's Mössbauer splittings were mostly 1.6 to 3 times too large."}, "notes": ["The gradients are for atoms at rest. Vzz is the tensor's principal value of largest size. A coupling is the size of eQVzz/h, for the isotope's tabulated quadrupole moment Q (Stone, IAEA, INDC(NDS)-0833, 2021). A site's number counts its element's sites in the structure's order.", "The gradients are those of the magnetic state, whose order, uneven filling of the orbitals or slight distortion can give a site a gradient or an asymmetry that the structure's symmetry forbids. Where it makes a site's atoms differ, the largest is given. An NQR line leaves out the hyperfine field of that order, which would split it.", "The remaining notes are on the crystal's structure and ground state.", "r²SCAN can give a metal moments that are too large, or that the real one lacks, and can choose the wrong order."], "caution": "Some of these results are doubtful; see the notes after them.", "values": {"sites": {"V": {"Vzz_1e21_V_per_m2": 0.41, "asymmetry": 0.27, "Vzz_axis": "towards a neighbouring Ni", "isotope": "51V", "quadrupole_coupling_size_MHz": 0.513, "highest_NQR_line_MHz": 0.109}, "Ni1": {"Vzz_1e21_V_per_m2": 0.75, "asymmetry": 0.08, "isotope": "61Ni", "quadrupole_coupling_size_MHz": 2.94, "highest_NQR_line_MHz": 1.47}, "Ni2": {"Vzz_1e21_V_per_m2": 1.34, "asymmetry": 0.47, "isotope": "61Ni", "quadrupole_coupling_size_MHz": 5.24, "highest_NQR_line_MHz": 2.71}}}, "structure": {"cell": {"a": 12.737, "b": 4.383, "c": 4.118}, "sites": [["V", "8g", 0.1045, 0.1947, 0.25], ["Ni", "4c", 0, 0.6724, 0.25], ["Ni", "8g", 0.2019, 0.6728, 0.25]], "relaxed_in": "r²SCAN", "starting_structure": "a calculated one from the Open Quantum Materials Database"}, "ground_state": {"method": "r²SCAN", "program": "our DFT code", "energy_above_hull_meV_per_atom": 27, "magnetic_order": "antiferromagnetic"}, "notes_on_the_results": {"notes": ["By Löwdin's projections, V's d orbitals hold 3.99 electrons, and dxy + dx²−y² − (dxz + dyz)/2 − dz² is +0.01, with z along the axis of Vzz. These counts move charge from anions to cations, so they compare only between sites with like neighbours, and to about 0.03 electron. A positive imbalance makes Vzz more positive, but uneven p orbitals, which aren't counted, often outweigh it.", "The gradient at Ni1 and Ni2 is less sure than the known error says. In our repeats of gradients over 0.3 × 10²¹ V/m² that passed our other checks, our DFT code's and VASP's sizes differed by over a quarter at 17 of 48 sites of Ni and 12 of 44 of Ir, against 4% of all others.", "At Ni1 and Ni2, a coarser mesh of k-points may change the gradient by up to a quarter, or by 0.04 × 10²¹ V/m² where it is small."]}, "run_times": {"this_property": ["Our DFT code, r²SCAN single point with electric field gradients, 2 runs (20 atoms, spin-polarised): 81 s (378 k-points) and 2.4 min (864 k-points) on 16 vCPUs (AMD EPYC).", "Our DFT code, r²SCAN single point (20 atoms, 384 k-points, spin-polarised): 2.0 min on 16 vCPUs (AMD EPYC).", "Together these used 92 vCPU-minutes."]}}